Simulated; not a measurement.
{"formula": "Ag2Hg2Te3O12", "space_group": "P2_1/c", "property": "elastic stiffness", "method": {"name": "r²SCAN, from the stresses under strains of about 1% with the atoms relaxed, at 0 K", "program": "dft", "known_error": "In our tests of r²SCAN on semiconductors and insulators without moments, the bulk modulus was typically 6% from the measured one (167 crystals), and the shear modulus 4%, mostly too high (57)."}, "notes": ["The constants are the independent ones, in Voigt's notation, with x along a and y in the plane of a and b.", "The first three moduli are a polycrystal's, as Hill's means of Reuss's and Voigt's bounds, and they give the sound speeds and the Debye temperature. The hydrostatic bulk modulus is a single crystal's, in the limit of zero pressure. The minimum conductivity is Cahill's estimate of what vibrations alone would carry in the same solid fully disordered, at high temperature, and isn't the crystal's.", "An elastically stable crystal can still have unstable vibrations.", "The values leave out spin–orbit coupling.", "The remaining notes are on the crystal's structure and ground state.", "r²SCAN puts Cu's and Ag's filled d levels too high, so such a compound's gap is typically 0.8 to 1.5 eV too narrow, and can close."], "caution": "Some of these results are doubtful; see the notes after them.", "values": {"bulk_modulus_GPa": 73.7, "shear_modulus_GPa": 29.2, "young_modulus_GPa": 77.3, "poisson_ratio": 0.33, "elastically_stable": true, "elastic_constants_GPa": {"C11": 234, "C12": 56.3, "C13": 50.8, "C22": 98.2, "C23": 51.6, "C33": 88.7, "C44": 12.4, "C55": 34.6, "C66": 38.4, "C15": 15.2, "C25": 18.0, "C35": 8.8, "C46": 4.5}, "density_g_per_cm3": 7.48, "hydrostatic_bulk_modulus_GPa": 65.3, "bulk_modulus_bounds_GPa": [65.3, 82.1], "shear_modulus_bounds_GPa": [23.7, 34.6], "universal_anisotropy_index": 2.5, "bulk_over_shear_modulus": 2.53, "young_moduli_along_x_y_z_GPa": [194, 60.7, 59.3], "linear_compressibilities_along_x_y_z_per_TPa": [1.51, 6.67, 7.12], "longitudinal_sound_speed_km_per_s": 3.88, "transverse_sound_speed_km_per_s": 1.97, "mean_sound_speed_km_per_s": 2.21, "debye_temperature_K": 274, "minimum_lattice_thermal_conductivity_W_per_m_K": 0.75}, "structure": {"cell": {"a": 6.496, "b": 6.185, "c": 14.323, "beta": 113.15}, "sites": [["Ag", "4e", 0.1017, 0.1365, 0.2923], ["Hg", "4e", 0.2965, 0.5438, 0.1008], ["Te", "2a", 0, 0, 0], ["Te", "4e", 0.4081, 0.5951, 0.3933], ["O", "4e", -0.0025, 0.218, 0.4433], ["O", "4e", 0.1183, 0.6311, 0.4065], ["O", "4e", 0.2623, 0.0324, 0.7674], ["O", "4e", 0.2924, 0.061, 0.108], ["O", "4e", 0.3983, 0.614, 0.8513], ["O", "4e", 0.449, 0.1865, 0.9626]], "relaxed_in": "r²SCAN", "starting_structure": "a measured one from the Crystallography Open Database"}, "ground_state": {"method": "r²SCAN", "program": "dft", "energy_above_hull_meV_per_atom": 0, "magnetic_order": "none"}, "notes_on_the_results": {"notes": ["The crystal is so anisotropic that its polycrystal's shear modulus, and what follows from that, is only a rough guide.", "The remaining notes are on the crystal's structure and ground state.", "The ground state's band edges weren't searched for again with spin–orbit coupling, so its gap with that may be too wide."]}, "run_times": {"this_property": ["r²SCAN relaxation in a fixed cell for the elastic constants, 9 runs (38 atoms, 100 k-points): from 48 s (7 steps) to 4.2 min (6 steps) on 16 vCPUs, summing to 25 min.", "r²SCAN single point for the elastic constants (38 atoms, 100 k-points): 38 s on 16 vCPUs (Intel Xeon).", "Together these used 6.9 vCPU-hours."]}}